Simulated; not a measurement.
{"formula": "SrCO3", "space_group": "Pmmn", "property": "dielectric response", "method": {"name": "r²SCAN perturbation theory, at 0 K", "program": "dft", "known_error": "In our tests against measurements, in r²SCAN, electronic permittivities of main-group and closed-shell compounds were typically 4% too high (65 crystals), and static ones from 20 to 40 were 16% off (20, mostly measured at room temperature)."}, "notes": ["The indices and the reflectance, at normal incidence, hold well below the gap and above the vibrations, and the polarisability is by Clausius and Mossotti's relation. A single permittivity is a mean over directions, and the single index and the reflectance follow from the mean electronic permittivity. The principal indices are listed lowest first, and the birefringence is their spread.", "Tensors have x along a and y in the plane of a and b, and a Born tensor is that of the atom at its site's listed position, with a row for each direction of the field. An element's sites are numbered in the structure's order.", "The listed frequencies are harmonic, at Γ and transverse, with each degenerate set given once. Stability away from Γ wasn't calculated.", "The remaining notes are on the crystal's structure and ground state.", "The gap in r²SCAN is typically 20 to 30% too narrow, by our tests."], "caution": "Some of these results are doubtful; see the notes after them.", "structure": {"origin_choice": 2, "cell": {"a": 5.014, "b": 5.212, "c": 4.449}, "sites": [["Sr", "2a", 0.25, 0.25, 0.1191], ["C", "2b", 0.25, 0.75, 0.4941], ["O", "2b", 0.25, 0.75, 0.2034], ["O", "4e", 0.25, 0.5356, 0.6361]], "relaxed_in": "r²SCAN", "starting_structure": "a calculated one from the Open Quantum Materials Database"}, "values": {"static_permittivity": 20.0, "electronic_permittivity": 2.94, "ionic_permittivity": 17.1, "refractive_index": 1.72, "principal_refractive_indices": [1.605, 1.754, 1.783], "birefringence": 0.178, "reflectance_below_the_gap": 0.069, "electronic_polarisability_Å3_per_formula_unit": 5.46, "static_permittivity_tensor": [[39.0, 0, 0], [0, 10.1, 0], [0, 0, 11.0]], "electronic_permittivity_tensor": [[2.58, 0, 0], [0, 3.18, 0], [0, 0, 3.08]], "born_charges_e": [{"site": "Sr", "mean": 2.63, "tensor": [[2.43, 0, 0], [0, 2.73, 0], [0, 0, 2.74]]}, {"site": "C", "mean": 2.14, "tensor": [[0.33, 0, 0], [0, 3.21, 0], [0, 0, 2.88]]}, {"site": "O1", "mean": -1.61, "tensor": [[-0.9, 0, 0], [0, -1.52, 0], [0, 0, -2.39]]}, {"site": "O2", "mean": -1.58, "tensor": [[-0.93, 0, 0], [0, -2.21, 0.57], [0, 0.51, -1.61]]}], "infrared_active_frequencies_cm-1": [63, 162, 166, 210, 246, 707, 713, 862, 1086, 1409, 1440], "permittivity_that_each_adds": [12.1, 1.82, 2.46, 0.0, 0.27, 0.02, 0.01, 0.02, 0.0, 0.21, 0.17], "other_optical_frequencies_cm-1": [20, 100, 100, 101, 156, 172, 183, 275, 276, 289, 705, 709, 865, 1087, 1397, 1483], "highest_polar_longitudinal_frequency_cm-1": 1557}, "measured": ["Measured on SrCO3 (Pnma): highest zone-centre phonon 1546 cm⁻¹ (298 K, Raman spectroscopy).", "Measured on SrCO3 (Pnma): refractive index 1.61 (at 589 nm).", "Measured on SrCO3 (strontianite, Pnma): size of the birefringence 0.148 (at 589 nm, gamma minus alpha).", "Measured on SrCO3 (strontianite, Pnma): size of the birefringence 0.148 (at 589 nm).", "Measured on SrCO3 (strontianite, Pnma): static permittivity 8.85 (at 1 MHz).", "Measured on SrCO3 (strontianite): static permittivity 8.85 (at 167 kHz).", "Measured on SrCO3 (strontianite, Pnma): static permittivity 8.85 (at 167 kHz)."], "ground_state": {"method": "r²SCAN", "program": "dft", "energy_above_hull_meV_per_atom": 91, "magnetic_order": "none"}, "notes_on_the_results": {"notes": ["Of the 17.1 that the ions add to the mean permittivity, 12.1 comes from the vibration at 63 cm⁻¹ (kinetic energy 50% O and 40% Sr), 2.46 from that at 166 cm⁻¹ (50% O and 41% Sr) and 1.82 from that at 162 cm⁻¹ (58% O and 33% Sr). The polar vibrations' mean frequency, weighted by what each adds and taken over inverse squares, is 73 cm⁻¹.", "The lowest optical vibration's kinetic energy is 100% O, and the highest one's 74% C and 26% O.", "The lowest vibration at Γ, at 20 cm⁻¹, is too near zero to tell whether the crystal would distort.", "The structure's symmetry forbids piezoelectricity.", "The remaining notes are on the crystal's structure and ground state.", "The crystal lies 91 meV per atom above another structure of this formula, a measured one (COD 9008198) in space group Pnma."]}, "run_times": {"this_property": ["r²SCAN DFPT Γ-point phonons, permittivity and Born charges with their ground state (10 atoms, 96 k-points, further k-points of its own for the field's response): 13 s on 16 vCPUs (AMD EPYC)."]}}